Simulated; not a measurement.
{"formula": "SrLaSn6", "space_group": "P4/mmm", "property": "electric field gradients and quadrupole couplings", "method": {"name": "r²SCAN", "program": "dft", "known_error": "In our tests on 74 crystals, 83 quadrupole couplings of various elements lay typically 10% from the measured ones, and within 25% four times in five, though small ones can be far off."}, "notes": ["Spin–orbit coupling is left out, which can move the gradients at and beside Sn. In our tests it moved some heavy elements' by next to nothing, and Bi's in Bi₂Se₃ by over half.", "The remaining notes are on the crystal's structure and ground state.", "r²SCAN puts grey tin, the reference for Sn, about 0.1 eV per atom too far below white tin, the metal (against the real difference in Mehl et al., arXiv:2010.07168). So a metal's formation energy can be about 0.1 eV too high for each Sn atom, as our fit to measured intermetallics also finds, with a wide scatter. That changes its energy above the hull only where elemental Sn is a competing phase."], "caution": "Some of these results are doubtful; see the notes after them.", "structure": {"cell": {"a": 4.804, "c": 9.7}, "sites": [["Sr", "1a", 0, 0, 0], ["La", "1b", 0, 0, 0.5], ["Sn", "1c", 0.5, 0.5, 0], ["Sn", "1d", 0.5, 0.5, 0.5], ["Sn", "4i", 0, 0.5, 0.2507]], "relaxed_in": "r²SCAN", "starting_structure": "a calculated one from the Alexandria database"}, "values": {"sites": null}, "ground_state": {"method": "r²SCAN", "program": "dft", "energy_above_hull_meV_per_atom": 39, "magnetic_order": "none"}, "notes_on_the_results": {"notes": ["The gradients are for atoms at rest. Vzz is the tensor's principal value of largest size, in 10²¹ V/m², and η its asymmetry. C_Q is the size of eQVzz/h, for ¹³⁹La, which has spin 7/2 and Q = +206 mb (Stone, IAEA, INDC(NDS)-0833, 2021). A site's number counts its element's sites in the structure's order. None is given as a value, since a gradient at La didn't settle.", "The gradient at La didn't settle, since its Vzz of about −0.57 changes by 0.18 on a coarser mesh of k-points.", "Vzz at other sites: Sr +0.59, Sn1 +14.3, Sn2 +18.3, Sn3 +15.7.", "At another element's site that isn't called unsure, a coarser mesh of k-points may change the gradient by up to a quarter, or by 0.04 × 10²¹ V/m² where it is small."]}, "run_times": {"this_property": ["r²SCAN single point with electric field gradients (8 atoms, 1,728 k-points): 12 s on 16 vCPUs (AMD EPYC).", "r²SCAN single point with electric field gradients (8 atoms, 968 k-points): 33 s on 4 vCPUs (AMD EPYC).", "Together these used 5.4 vCPU-minutes."]}}